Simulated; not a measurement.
{"formula": "Ni2Si", "space_group": "P4/nmm", "property": "Bader charges", "method": {"name": "r²SCAN, with Bader's analysis of the density", "program": "our DFT code", "known_error": "In our tests on over 100 crystals, our DFT code's and VASP's mean charges of an element differed by 0.01 e in the median, and by about 0.3 e at most, in perchlorates, where our DFT code's match a calculation with all the electrons."}, "notes": ["Sites are numbered by element in the order of the structure's list, and are given only where an element's atoms differ by 0.05 e or more.", "A Bader charge is not an oxidation state: in a salt it's usually smaller, and in an alloy it also counts how the atoms share the space.", "Our own script averages the atoms' charges, and gives any maximum of the density on a bond between two like atoms of a non-metal or metalloid to those atoms.", "Electrons between the atoms, as in an electride, count as an atom's unless the density has a maximum there."], "values": {"mean_charges_e": {"Ni": -0.24, "Si": 0.49}, "charges_of_unlike_sites_e": {"Ni1": -0.37, "Ni2": -0.11}, "mean_basin_volumes_Å3": {"Ni": 11.3, "Si": 11.1}}, "structure": {"origin_choice": 2, "cell": {"a": 3.404, "c": 5.818}, "sites": [["Ni", "2a", 0.75, 0.25, 0], ["Ni", "2c", 0.25, 0.25, 0.3596], ["Si", "2c", 0.25, 0.25, 0.7395]], "relaxed_in": "r²SCAN", "starting_structure": "a calculated one from the Alexandria database"}, "ground_state": {"method": "r²SCAN", "program": "our DFT code", "energy_above_hull_meV_per_atom": 63, "magnetic_order": "none"}, "notes_on_the_results": {"notes": ["The remaining notes are on the crystal's structure and ground state.", "The crystal lies 63 meV per atom above another structure of this formula, a measured one (COD 2310985) in space group Pnma."]}, "run_times": {"this_property": ["Our DFT code, r²SCAN single point with Bader charges (6 atoms, 1,200 k-points): 26 s on 4 vCPUs (AMD EPYC)."]}}